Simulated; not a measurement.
{"formula": "AgSeF5", "space_group": "Cc", "property": "Pockels effect", "method": {"name": "r²SCAN perturbation theory for χ⁽²⁾, the Raman tensors, the Born charges and the vibrations at Γ, in a clamped cell at 0 K and at low optical frequency", "program": "The DFT code, with our own scripts for combining those by Veithen, Gonze and Ghosez's formula", "known_error": "The error of these figures isn't known, since our tests against measurement counted no such run."}, "notes": ["The remaining notes are on the crystal's structure and ground state.", "r²SCAN puts Cu's and Ag's filled d levels too high, so such a compound's gap is typically 1 to 2 eV too narrow, and can close."], "caution": "Some of these results are doubtful; see the notes after them.", "structure": {"cell": {"a": 7.794, "b": 6.174, "c": 8.667, "beta": 104.75}, "sites": [["Ag", "4a", 0, 0.0406, 0], ["Se", "4a", 0.0019, 0.4643, 0.7516], ["F", "4a", 0.1029, 0.4163, 0.5998], ["F", "4a", 0.0905, 0.2582, 0.2556], ["F", "4a", 0.2174, 0.3666, 0.8802], ["F", "4a", 0.3134, -0.05, 0.082], ["F", "4a", 0.4385, 0.3338, 0.222]], "relaxed_in": "r²SCAN", "starting_structure": "a calculated one from the Alexandria database"}, "values": {"largest_r_pm_per_V": null, "largest_n3r_pm_per_V": null, "largest_n3r_over_the_permittivity_along_the_field_pm_per_V": null}, "ground_state": {"method": "r²SCAN", "program": "dft", "energy_above_hull_meV_per_atom": 9, "magnetic_order": "none"}, "notes_on_the_results": {"notes": ["This run failed a check, so its figures are only in these notes, as calculated, and aren't given as values. A polar vibration, at 14 cm⁻¹, is too near zero to tell whether the crystal would distort, since for such a vibration a real frequency under 22 cm⁻¹ can't be told from an imaginary one. That vibration's kinetic energy is 44% F, 38% Ag and 17% Se. The polar vibrations' springs are so weak, above all that of the one at 14 cm⁻¹, that an error of 0.06 eV/Å² in the force constants could change the result by more than a quarter.", "The electrons' response keeps r²SCAN's own gap, which is about 4.0 eV on its k-mesh, though a mesh can miss the band edges. The cell is clamped, as above its acoustic resonances, so the part that a piezoelectric strain adds is left out.", "r in pm/V, with its electrons' and its ions' parts in brackets, and x along a, y along b and z normal to both: r₄₂ = +14.9 (−0.10, +15.0), r₆₂ = −13.9 (+0.16, −14.0), r₃₃ = −1.78 (−0.54, −1.24), r₁₁ = +1.33 (+0.21, +1.12), r₃₁ = −1.10 (−0.22, −0.88), r₅₁ = −1.00 (+0.16, −1.16), and the other independent entries are smaller.", "The largest coefficient for any polarisation of the light and direction of the field is 20.4 pm/V, for light polarised at θ = 59° from z and φ = 124° from x, and a field at θ = 88° from z and φ = −92° from x. The clamped permittivity along that field is 43.5.", "Of that coefficient, taken as positive, the electrons give −0.18 pm/V and the ions +20.6. The ions' largest part comes from the vibration at 14 cm⁻¹ (+23.0 pm/V, with its kinetic energy 44% on F, 38% on Ag and 17% on Se). With the force constants stiffer by an assumed error of 0.06 eV/Å², the largest r would be about 4.25 pm/V. With them as much softer, it could change far more.", "The electrons' refractive index n at low frequency is 1.532 for light polarised at θ = 47° from z and φ = 180° from x; 1.664 along b; 1.674 at θ = 43° from z and φ = 0° from x (x lies along a, and z is normal to a and b). A field E changes the refractive index n by −n³rE/2.", "The product n³r reaches 83.2 pm/V, for about the same light and field as r.", "The ratio of n³r to the clamped permittivity along the field reaches 3.18 pm/V, for light polarised at θ = 58° from z and φ = 121° from x, and a field at θ = 41° from z and φ = −149° from x. There n is 1.598, the clamped permittivity is 10.0, and r is 7.83 pm/V, of which the electrons give −0.02 pm/V and the ions +7.84. The ions' largest part comes from the vibration at 14 cm⁻¹ (+7.73 pm/V, with its kinetic energy 44% on F, 38% on Ag and 17% on Se). With the force constants stiffer by an assumed error of 0.06 eV/Å², the r in the largest n³r over the permittivity would be about 2.32 pm/V. With them as much softer, it could change far more.", "The remaining notes are on the crystal's structure and ground state.", "The crystal's relaxation moved far from the starting structure.", "The crystal lies 9 meV per atom above another structure of this formula, one built by analogy with a form of TlTeF₅, in space group Pnma."]}, "run_times": {"this_property": ["r²SCAN DFPT Raman tensors and χ⁽²⁾ with their ground state (14 atoms, 32 k-points, 48-point k-mesh for the density and further k-points of its own for the field's response): 45 s on 16 vCPUs (Intel Xeon).", "r²SCAN DFPT Γ-point phonons, permittivity and Born charges with their ground state (14 atoms, 48 k-points, further k-points of its own for the field's response): 38 s on 16 vCPUs (AMD EPYC).", "Together these used 22 vCPU-minutes."]}}